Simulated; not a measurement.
{"formula": "Cr3GaCN", "space_group": "P-3m1", "property": "electric field gradients and quadrupole couplings", "method": {"name": "r²SCAN", "program": "dft", "known_error": "In our tests on 74 crystals, none a known magnet or with a U, 83 quadrupole couplings lay typically 10% from the measured ones, but small ones can be far off, and in four salts with nearly degenerate d orbitals Fe's Mössbauer splittings were mostly 1.6 to 3 times too large."}, "notes": ["The gradients are for atoms at rest. Vzz is the tensor's principal value of largest size. A coupling is the size of eQVzz/h, for the isotope's tabulated quadrupole moment Q (Stone, IAEA, INDC(NDS)-0833, 2021). A site's number counts its element's sites in the structure's order.", "The gradients are those of the magnetic state, whose order, uneven filling of the orbitals or slight distortion can give a site a gradient or an asymmetry that the structure's symmetry forbids. Where it makes a site's atoms differ, the largest is given. An NQR line leaves out the hyperfine field of that order, which would split it.", "The remaining notes are on the crystal's structure and ground state.", "r²SCAN can give a metal moments that are too large, or that the real one lacks, and can choose the wrong order."], "caution": "Some of these results are doubtful; see the notes after them.", "values": {"sites": {"Cr1": {"Vzz_1e21_V_per_m2": 0.83, "asymmetry": 0.75, "isotope": "53Cr", "quadrupole_coupling_size_MHz": 3.02, "highest_NQR_line_MHz": 1.64}, "Cr2": {"Vzz_1e21_V_per_m2": 1.88, "asymmetry": 0.01, "isotope": "53Cr", "quadrupole_coupling_size_MHz": 6.83, "highest_NQR_line_MHz": 3.42}, "Cr3": {"Vzz_1e21_V_per_m2": 1.65, "asymmetry": 0.21, "isotope": "53Cr", "quadrupole_coupling_size_MHz": 6.0, "highest_NQR_line_MHz": 3.02}, "Cr4": {"Vzz_1e21_V_per_m2": -0.79, "asymmetry": 0.43, "isotope": "53Cr", "quadrupole_coupling_size_MHz": 2.87, "highest_NQR_line_MHz": 1.48}, "Ga": {"Vzz_1e21_V_per_m2": -12.5, "asymmetry": 0.19, "Vzz_axis": "along c", "isotope": "69Ga", "quadrupole_coupling_size_MHz": 51.7, "highest_NQR_line_MHz": 26.0}, "C": {"Vzz_1e21_V_per_m2": 0.31, "asymmetry": 0.52}, "N": {"Vzz_1e21_V_per_m2": 0.23, "asymmetry": 0.84, "isotope": "14N", "quadrupole_coupling_size_MHz": 0.112, "highest_NQR_line_MHz": 0.107}}}, "structure": {"cell": {"a": 2.905, "c": 17.666}, "sites": [["Cr", "1a", 0, 0, 0], ["Cr", "1b", 0, 0, 0.5], ["Cr", "2d", "1/3", "2/3", 0.1301], ["Cr", "2d", "1/3", "2/3", 0.3661], ["Ga", "2c", 0, 0, 0.2468], ["C", "2d", "1/3", "2/3", 0.93], ["N", "2d", "1/3", "2/3", 0.5694]], "relaxed_in": "r²SCAN", "starting_structure": "a calculated one from the Open Quantum Materials Database"}, "ground_state": {"method": "r²SCAN", "program": "dft", "energy_above_hull_meV_per_atom": 36, "magnetic_order": "antiferromagnetic"}, "notes_on_the_results": {"notes": ["By Löwdin's projections, Ga's p orbital along the axis of Vzz holds 1.00 electrons, and the two across it 0.66 each on average. These counts move charge from anions to cations, so they compare only between sites with like neighbours, and to about 0.03 electron. In our tests such counts followed large changes of a gradient, but not always those of about 10%.", "At Cr1, Cr2, Cr3, Cr4, C and N, a coarser mesh of k-points may change the gradient by up to a quarter, or by 0.04 × 10²¹ V/m² where it is small.", "Where the asymmetry is near 1, Vzz's sign and axis say little.", "The remaining notes are on the crystal's structure and ground state.", "In its magnetic order, a distortion strains the crystal by up to 2.1% and shifts atoms by up to 0.10 Å, which is averaged out in the structure that is given."]}, "run_times": {"this_property": ["r²SCAN single point with electric field gradients, 2 runs (24 atoms, spin-polarised): 44 s (336 k-points) and 85 s (726 k-points) on 16 vCPUs (AMD EPYC).", "r²SCAN single point (24 atoms, 336 k-points, spin-polarised): 56 s on 16 vCPUs (AMD EPYC).", "Together these used 49 vCPU-minutes."]}}